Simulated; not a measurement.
{"material": "amorphous Si₆₉Y₃₁ oxide", "family": "silicate, aluminate and oxynitride glasses", "design": {"Al": 0, "Mg": 0, "Sr": 0, "La": 0, "Y": 31, "Sc": 0, "Ta": 0, "Ti": 0, "nitrogen": 0}, "nominal_atomic_percent": {"Si": 24.25, "Y": 10.9, "O": 64.85}, "method": "A learned potential (a NEP fitted to r²SCAN) cooled 16 melts of about 400 atoms from 3952 K at 7 K/ps in LAMMPS. Anions were kept from pairing in the melts, and any percentage of N in the name is of the anions. The densities and neighbours are the potential's, at 300 K, over the 16 that stayed amorphous. The mean coordination counts the anions around a cation, which lie within 2.1 Å of Si and 3 Å of Y. The neighbours are counted in the same way. The rest are means over small cells, which the potential quenched faster. r²SCAN in the DFT code relaxed the atoms without spin, in a cell whose volume the potential had set, and HSE06 was run on the result. A gap lies between a cell's highest filled and lowest empty levels at Γ, so tail and defect states count. The formation energy is from the elements' crystals and O₂ and N₂ molecules, with no correction. The quench is many orders of magnitude faster than any real melt's, and the glass has no hydrogen or pores, so a deposited film may be denser or lighter. This composition may crystallise or unmix when it is really melted.", "check_against_measurements": {"summary": "This method's density was compared with 56 measurements on bulk silicate, aluminate and oxynitride glasses, of which 23 were new after the potential's last refit. It was 4% low on average and 11% low at worst, in the only glass with Ta, and a change between two glasses was off by 3.7% (root mean square). Only one glass had Ti, and every one with nitrogen also had Mg, Sr, Sc, Y or La. The number density is the same quantity over the known mean mass, so it has the same errors. No deposited film was compared, and nor was any gap, formation energy or coordination number.", "properties": {"density": {"bar": "met", "least_change_taken_as_resolved": "8%"}, "number density": {"bar": "met", "least_change_taken_as_resolved": "8%"}}}, "density_g_per_cm3": {"mean": 3.118, "standard_error": 0.01}, "atoms_per_nm3": {"mean": 69.883, "standard_error": 0.218}, "mean_coordination": {"mean": 4.732, "standard_error": 0.01}, "formation_energy_ev_per_atom": {"mean": -3.164, "standard_error": 0.007}, "r2scan_gap_ev": {"mean": 4.697, "standard_error": 0.11}, "hse06_gap_ev": {"mean": 5.771, "standard_error": 0.109}, "each_glass_density_g_per_cm3": [3.109, 3.107, 3.138, 3.095, 3.158, 3.049, 3.117, 3.096, 3.147, 3.155, 3.065, 3.171, 3.177, 3.148, 3.071, 3.09], "neighbours": {"Si": {"O": {"number": 4.005, "distance_angstrom": 1.631}}, "Y": {"O": {"number": 6.351, "distance_angstrom": 2.363}}}, "small_cells": {"asked": 6, "relaxed": 6, "with_hse06": 6, "whose_relaxation_ended_early": 0, "with_crystalline_order": 0}, "run_times": ["a learned potential's quench at 7 K/ps in LAMMPS, 4 melts to a run, 4 runs (401 atoms): 2,672 to 4,375 s each on 4 vCPUs (AMD EPYC, Intel Xeon).", "a learned potential's quench of 6 small cells in LAMMPS (77 atoms): 203 s on 4 vCPUs (AMD EPYC).", "r²SCAN relaxation, 6 runs (77 to 82 atoms): 30 to 99 s each on 16 vCPUs (AMD EPYC, Intel Xeon).", "r²SCAN single point, 6 runs (77 to 82 atoms): 4 to 7 s each on 16 vCPUs (AMD EPYC, Intel Xeon).", "HSE06 single point, 6 runs (77 to 82 atoms): 12 to 34 s each on 16 vCPUs (AMD EPYC, Intel Xeon)."]}